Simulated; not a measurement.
{"formula": "In(IO3)3", "space_group": "R-3", "property": "spin–orbit splittings at the band edges", "method": {"name": "r²SCAN with spin–orbit coupling", "program": "dft", "known_error": "In our tests on 11 semiconductors with no atom heavier than tellurium, r²SCAN's split-off energies were typically 5% under the measured ones (in Carrier and Wei, arXiv:cond-mat/0403409), while its gaps are usually too narrow, and its spin splittings have had only one test against measurement (Sakano et al., arXiv:1205.3005)."}, "notes": ["The bands, and so the gap, were made self-consistent with spin–orbit coupling, with no atom moved.", "The crystal has an inversion, which with time reversal keeps every level twofold, so no band's spins are split.", "Coordinates of k are in the reciprocal axes of the conventional cell.", "The remaining notes are on the crystal's structure and ground state.", "The gap in r²SCAN+rVV10 is typically 20 to 30% too narrow, by our tests."], "values": {"r²SCAN_gap_without_the_coupling_eV": 3.57, "r²SCAN_gap_with_the_coupling_eV": 3.53, "valence_top_at": "near k = (0.04, 0.31, 0.98)", "conduction_bottom_at": "zone-boundary point k = (0, 0, 1.5)", "valence_spin_splitting_meV": 0, "valence_spin_splitting_coefficient_α_eV_Å": 0, "conduction_spin_splitting_meV": 0, "conduction_spin_splitting_coefficient_α_eV_Å": 0}, "structure": {"cell": {"a": 9.715, "c": 14.076}, "sites": [["In", "6c", 0, 0, 0.1766], ["I", "18f", 0.0049, 0.2971, 0.5822], ["O", "18f", 0.0311, 0.1862, 0.2728], ["O", "18f", 0.0301, 0.7547, 0.5432], ["O", "18f", 0.0454, 0.201, 0.9086]], "relaxed_in": "r²SCAN+rVV10", "starting_structure": "a measured one from the Crystallography Open Database"}, "ground_state": {"method": "r²SCAN+rVV10", "program": "dft", "energy_above_hull_meV_per_atom": 0, "magnetic_order": "none"}, "notes_on_the_results": {"notes": ["Without the coupling, neither edge is a threefold level that lies clear of the other bands, so no split-off energy is given."]}, "run_times": {"this_property": ["r²SCAN single point (26 atoms, 32 k-points): 14 s on 4 vCPUs (AMD EPYC).", "r²SCAN single point (26 atoms, 108 k-points): 12 s on 16 vCPUs (AMD EPYC).", "r²SCAN single point with band energies, 2 runs (26 atoms, 32 k-points): 8 s (bands at 18 k-points) and 12 s (bands at 48 k-points) on 16 vCPUs (AMD EPYC).", "r²SCAN+SOC single point with band energies (26 atoms, 32 k-points, with a search for the band edges over many further k-points): 22 s on 16 vCPUs (AMD EPYC).", "Together these used 15 vCPU-minutes."]}}